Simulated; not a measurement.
{"formula": "C13H10F2N2O3", "space_group": "P-1", "property": "orbital make-up of the electronic states", "method": {"name": "r²SCAN+rVV10, with Löwdin's projections of the states", "program": "our DFT code", "known_error": "In our tests on 61 crystals, our DFT code and VASP agreed within 0.05 eV on a centre and 1 point on a share nine times in ten, but another choice of orbitals often changes a share by 10 to 60% of itself, and typically moves a centre by 0.1 eV, or by 0.3 for an early metal's d and 0.7 for a metal's p."}, "notes": ["Our DFT code projects the states on free atoms' orbitals, made orthogonal by Löwdin's method, and our own script averages over energy, so counts and shares are approximate.", "A shell's centre is the mean energy of the middle 80% of its filled states, over all its element's atoms, and its marks are the means around their 10% and 90% points. Its count includes its share of the bonds, so a formally empty shell has one too.", "What a shell has below the lowest energy that is counted, as in the 2s bands of N, O and F, is left out, so its count can be short.", "Energies are from the valence-band top, and states are counted down to −12 eV. A shell may have gaps between its marks, so its centre is a mean and needn't be a level. Weight in a distant band can pull a mark far out, and the centre too.", "The shares of the highest filled and the lowest empty state are means over any states that are degenerate with them. Those within 0.3 eV can differ, since a flatter band nearby can outweigh that state.", "The rest of the states lies in shells that aren't named, such as most elements' outer s, or in no orbital, as between the atoms.", "The remaining notes are on the crystal's structure and ground state.", "In a crystal of molecules, the gap in r²SCAN+rVV10 was typically 35 to 45% narrower than by G₀W₀ in our tests."], "structure": {"cell": {"a": 6.462, "b": 7.407, "c": 12.94, "alpha": 93.78, "beta": 90.33, "gamma": 108.97}, "sites": [["C", "2i", 0.0225, 0.2615, 0.4655], ["C", "2i", 0.0298, 0.1795, 0.1023], ["C", "2i", 0.0591, 0.0725, 0.1822], ["C", "2i", 0.058, 0.4699, 0.3295], ["C", "2i", 0.1232, 0.0519, 0.7752], ["C", "2i", 0.155, 0.4016, 0.4079], ["C", "2i", 0.168, 0.6008, 0.6896], ["C", "2i", 0.1827, 0.8419, 0.9312], ["C", "2i", 0.202, 0.8136, 0.5504], ["C", "2i", 0.1998, 0.6186, 0.2647], ["C", "2i", 0.231, 0.3158, 0.0593], ["C", "2i", 0.2912, 0.7407, 0.6286], ["C", "2i", 0.3561, 0.9674, 0.8826], ["H", "2i", 0.0688, 0.3563, 0.9286], ["H", "2i", 0.1084, 0.1394, 0.7135], ["H", "2i", 0.2223, 0.089, 0.2107], ["H", "2i", 0.2159, 0.7601, 0.9919], ["H", "2i", 0.246, 0.5499, 0.7504], ["H", "2i", 0.3018, 0.9234, 0.5037], ["H", "2i", 0.3299, 0.4564, 0.4225], ["H", "2i", 0.3493, 0.4819, 0.9406], ["H", "2i", 0.497, 0.7972, 0.253], ["H", "2i", 0.5242, 0.9842, 0.9036], ["O", "2i", 0.1349, 0.6571, 0.1822], ["O", "2i", 0.3966, 0.7022, 0.3046], ["O", "2i", 0.4083, 0.3528, 0.1077], ["N", "2i", 0.2107, 0.3906, 0.9707], ["N", "2i", 0.3268, 0.0705, 0.8066], ["F", "2i", 0.1154, 0.1947, 0.5412], ["F", "2i", 0.4903, 0.1871, 0.3542]], "relaxed_in": "r²SCAN+rVV10", "starting_structure": "a measured one from the Crystallography Open Database"}, "values": {"filled_shells": {"C 2p": {"electrons_per_atom": 2.6, "centre_eV": -4.71, "lower_mark_eV": -9.5, "upper_mark_eV": -0.5}, "H 1s": {"electrons_per_atom": 0.6, "centre_eV": -5.89, "lower_mark_eV": -9.8, "upper_mark_eV": -3.0}, "O 2p": {"electrons_per_atom": 4.7, "centre_eV": -2.82, "lower_mark_eV": -7.1, "upper_mark_eV": -0.3}, "N 2p": {"electrons_per_atom": 3.9, "centre_eV": -4.34, "lower_mark_eV": -9.3, "upper_mark_eV": -0.4}, "F 2p": {"electrons_per_atom": 5.3, "centre_eV": -5.35, "lower_mark_eV": -8.8, "upper_mark_eV": -2.7}}, "shares_within_0.3_eV_of_the_valence_band_top_percent": {"C 2p": 53, "O 2p": 28, "N 2p": 10, "F 2p": 7, "the rest": 2}, "shares_within_0.3_eV_of_the_conduction_band_bottom_percent": {"C 2p": 64, "N 2p": 23, "O 2p": 8, "the rest": 4}, "shares_of_the_highest_filled_state_percent": {"C 2p": 81, "F 2p": 14, "O 2p": 3, "N 2p": 2, "the rest": 1}, "shares_of_the_lowest_empty_state_percent": {"C 2p": 62, "N 2p": 24, "O 2p": 9, "the rest": 5}}, "ground_state": {"method": "r²SCAN+rVV10", "program": "our DFT code", "energy_above_hull_meV_per_atom": 257, "magnetic_order": "none"}, "notes_on_the_results": {"notes": ["The remaining notes are on the crystal's structure and ground state.", "Its volume ends 6% smaller than in the measured structure from which it began. The calculation leaves out thermal and zero-point expansion."]}, "run_times": {"this_property": ["Our DFT code, r²SCAN+rVV10 single point with density of states (60 atoms, 48 k-points, 360-point k-mesh for the density of states): 4.0 min on 16 vCPUs (Intel Xeon)."]}}